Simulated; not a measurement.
{"material": "amorphous Si₈₇Al₁₃ oxynitride with 22% N", "nominal_atomic_percent": {"Al": 4.74, "N": 13.98, "O": 49.57, "Si": 31.71}, "how_its_cells_were_made": "The learned potential PET-MAD-S 1.6 cooled 6 melts of about 100 atoms (starting temperature 3700 to 4500 K) at 81 to 99 K/ps, with its pressure corrected to DFT's, to 45% of their starting temperature, and then to 300 K in a few ps. VASP, in r²SCAN+rVV10 without spin, then relaxed each glass's atoms and volume at 0 K. Springs kept the hot anions from pairing. So fast a quench leaves more disorder than a real glass has, and the composition may really crystallise or unmix.", "cells": 6, "density": {"method": "The volume that VASP's r²SCAN+rVV10 gave after the learned potential's quench.", "known_error": "It was 4% from the measured density (root mean square) in 45 oxide glasses and dense films.", "g_per_cm3": 2.52}, "thermal_conductivity": {"method": "Calculated by the harmonic theory of Allen and Feldman, in r²SCAN+rVV10 without spin, by our plane-wave PAW DFT code. That relaxed each cell's atoms again at its volume, to 0.003 eV/Å, and found its force constants by perturbation theory, at 500 eV and Γ. They were interpolated to 4×4×4 wavevectors, with the long-ranged forces of the Born charges. A mode's diffusivity sums its couplings to the others by the heat flux, and we gave that sum's delta function a Gaussian's standard deviation of 1.5 to 1.7 meV, which is four spacings of the lower half of the modes. The modes have Bose–Einstein statistics, and the structure is frozen at every temperature. Anharmonicity, the long free paths of sound waves, any electrons' heat and a film's interfaces are left out.", "known_error": "It usually reads low, and it failed its check on films. For about 55 bulk oxide glasses at room temperature, it gave a median 0.8 of the measured value, and 0.65 to 1.1 for eight in ten. About a quarter of those were measured as diffusivities, which we multiplied by our own heat capacities. For 19 oxide and nitride films the median was 0.8 too, but that range was 0.5 to 1.6, and it predicted the changes between one laboratory's films no better than assuming none. In–Zn and In–Ga–Zn oxides read 0.45 to 0.75, and no oxide of Hf or Zr could be checked. Other temperatures are nearly unchecked, and the cold values can be much lower still, as Si₃N₄'s was at 100 K.", "numerical_tests": "In tests on three to fourteen oxide cells each, other k-points, a higher cutoff or HSE06 moved the value at 300 K by under 2%. Twice the atoms moved Al₂O₃'s by 2%, and SiO₂'s by −1 ± 8%. VASP's force constants, with our own sum, agreed within 3% in two cells.", "at_300_k_w_per_m_k": 0.997, "its_standard_error_over_the_cells": 0.03, "by_cell_at_300_k_w_per_m_k": {"1": 1.07, "2": 0.932, "3": 1.09, "4": 1.05, "5": 0.878, "6": 0.974}, "thermal_diffusivity_at_300_k_mm2_per_s": 0.543, "by_temperature_w_per_m_k": {"100 K": 0.445, "150 K": 0.652, "200 K": 0.802, "250 K": 0.913, "300 K": 0.997, "400 K": 1.11, "500 K": 1.19, "600 K": 1.23}}, "minimum_thermal_conductivity": {"method": "Cahill and Pohl's formula, for comparison, with the speeds of sound from Voigt's averages of VASP's r²SCAN+rVV10 elastic constants. For those a learned potential proposed how the ions follow a strain.", "known_error": "For about 75 oxides and nitrides, the value at 300 K was a median 1.0 times the measured one, and 0.7 to 1.6 for eight in ten. Such cells' Young's moduli average about a fifth under the measured ones, so the speeds are probably a tenth low.", "longitudinal_and_transverse_speeds_km_per_s": [7.0, 4.08], "at_300_k_w_per_m_k": 1.2, "at_high_temperature_w_per_m_k": 1.5}, "thermodynamics": {"method": "Our harmonic sums over the same r²SCAN+rVV10 modes of our DFT code, at constant volume.", "known_error": "They weren't checked against measurements. They leave out anharmonicity, expansion, the glass transition and the configurational entropy.", "heat_capacity_j_per_g_k": {"100 K": 0.234, "150 K": 0.387, "200 K": 0.519, "250 K": 0.633, "300 K": 0.728, "400 K": 0.873, "500 K": 0.971, "600 K": 1.04}, "vibrational_entropy_at_300_k_j_per_k_and_mole_of_atoms": 12.9, "zero_point_energy_mev_per_atom": 105.0}, "vibrations": {"method": "Our sums over the same harmonic r²SCAN+rVV10 modes and Allen–Feldman diffusivities of our DFT code, with the cells pooled. A participation ratio is 1 where all atoms share a mode's energy equally.", "known_error": "They weren't checked against measurements. In four cells of various glasses, VASP's wavenumbers agreed within about 5 cm⁻¹ (root mean square). So small a cell describes the lowest band poorly, and overstates a localised mode's participation ratio.", "columns": ["per cent of the modes", "their mean diffusivity in mm²/s", "per cent of the conductivity at 300 K", "their mean participation ratio at Γ", "per cent of the infrared intensity at Γ, by the Born charges of every cell"], "by_wavenumber_per_cm": {"0 to 100": [3.9, 1.076, 12.9, 0.45, 0.1], "100 to 200": [10.8, 0.785, 25.5, 0.48, 0.5], "200 to 300": [12.4, 0.641, 22.1, 0.47, 1.5], "300 to 400": [13.2, 0.509, 16.8, 0.49, 4.3], "400 to 500": [11.6, 0.384, 9.7, 0.46, 7.9], "500 to 600": [6.4, 0.34, 4.0, 0.41, 4.2], "600 to 700": [6.2, 0.366, 3.3, 0.34, 4.8], "700 to 800": [7.9, 0.264, 2.5, 0.32, 7.3], "800 to 900": [6.7, 0.186, 1.2, 0.22, 14.4], "900 to 1000": [5.8, 0.145, 0.6, 0.13, 18.0], "1000 to 1100": [7.1, 0.214, 0.8, 0.18, 23.3], "1100 to 1200": [5.8, 0.256, 0.6, 0.17, 9.7], "1200 to 1300": [2.0, 0.195, 0.1, 0.08, 3.6], "1300 to 1400": [0.2, 0.086, 0.0, 0.02, 0.4]}}, "dielectric_response": {"method": "Perturbation theory in r²SCAN+rVV10 by our DFT code, on a shifted 2×2×2 mesh, with the ions' part from the harmonic modes at Γ. One soft mode can dominate that part in a cell, so these are medians over every cell.", "known_error": "These weren't themselves checked against measurements. In 356 oxide cells both constants were a median 2% above those of a method in VASP, whose static constant erred by about 25% against measured oxides. That one was 1.6 to 1.8 times too high for five of nine films with much La or Zr, and only 0.4 to 0.6 of the four highest measured constants, those of Nb₂O₅, SrTa₂O₆, LaLuO₃ and a bismuth borate.", "electronic_dielectric_constant": 2.59, "static_dielectric_constant": 5.33, "mean_born_charges_e": {"Al": 2.64, "N": -2.05, "O": -1.72, "Si": 3.18}}, "run_times": ["r²SCAN+rVV10 relaxation, perturbation theory with a field and Allen–Feldman sums in our DFT code, 6 runs (96 to 104 atoms): 320 to 467 s each on 16 vCPUs (AMD EPYC)."]}